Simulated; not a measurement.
{"formula": "RbKIn2Cl4", "space_group": "P2/m", "property": "Bader charges", "method": {"name": "r²SCAN+rVV10, with Bader's analysis of the density", "program": "our DFT code", "known_error": "In our tests on over 100 crystals, our DFT code's and VASP's mean charges of an element differed by 0.01 e in the median, and by about 0.3 e at most, in perchlorates, where our DFT code's match a calculation with all the electrons."}, "notes": ["A Bader charge is not an oxidation state: in a salt it's usually smaller, and in an alloy it also counts how the atoms share the space.", "Our own script averages the atoms' charges, and gives any maximum of the density on a bond between two like atoms of a non-metal or metalloid to those atoms.", "The remaining notes are on the crystal's structure and ground state.", "The gap of a halide in r²SCAN+rVV10 is typically 25 to 35% too narrow, by our tests."], "values": {"mean_charges_e": {"Rb": 0.84, "K": 0.85, "In": 0.78, "Cl": -0.81}, "mean_basin_volumes_Å3": {"Rb": 27.5, "K": 21.7, "In": 31.9, "Cl": 36.4}}, "structure": {"cell": {"a": 7.833, "b": 4.492, "c": 7.789, "beta": 109.32}, "sites": [["Rb", "1a", 0, 0, 0], ["K", "1f", 0, 0.5, 0.5], ["In", "1e", 0.5, 0.5, 0], ["In", "1g", 0.5, 0, 0.5], ["Cl", "2m", 0.2455, 0, 0.7422], ["Cl", "2n", 0.2501, 0.5, 0.2567]], "relaxed_in": "r²SCAN+rVV10", "starting_structure": "a calculated one from the Alexandria database"}, "ground_state": {"method": "r²SCAN+rVV10", "program": "our DFT code", "energy_above_hull_meV_per_atom": 100, "magnetic_order": "none"}, "run_times": {"this_property": ["Our DFT code, r²SCAN+rVV10 single point with Bader charges (8 atoms, 144 k-points): 36 s on 4 vCPUs (Intel Xeon)."]}}